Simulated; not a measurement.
{"formula": "IrPTe", "space_group": "P2_13", "property": "electric field gradients and quadrupole couplings", "method": {"name": "r²SCAN", "program": "dft", "known_error": "These runs use's own PAW data, which differ from the ground state's."}, "notes": ["The gradients are for atoms at rest. Vzz is the tensor's principal value of largest size. A coupling is the size of eQVzz/h, for the isotope's tabulated quadrupole moment Q (Stone, IAEA, INDC(NDS)-0833, 2021).", "Spin–orbit coupling is left out, which can move the gradients at and beside Ir and Te. In our tests it moved some heavy elements' by next to nothing, and Bi's in Bi₂Se₃ by over half."], "caution": "The crystal's structure or ground state is in some doubt; see the notes after the results.", "values": {"sites": {"Ir": {"Vzz_1e21_V_per_m2": -6.05, "asymmetry": 0.0, "Vzz_axis": "along ⟨111⟩", "isotope": "191Ir", "quadrupole_coupling_size_MHz": 119, "highest_NQR_line_MHz": 59.7}, "P": {"Vzz_1e21_V_per_m2": 7.62, "asymmetry": 0.0}, "Te": {"Vzz_1e21_V_per_m2": 19.7, "asymmetry": 0.0}}}, "structure": {"cell": {"a": 6.063}, "sites": [["Ir", "4a", 0.2702, 0.2702, 0.2702], ["P", "4a", 0.8686, 0.8686, 0.8686], ["Te", "4a", 0.6295, 0.6295, 0.6295]], "relaxed_in": "r²SCAN", "starting_structure": "a calculated one from the Alexandria database"}, "ground_state": {"method": "r²SCAN", "program": "dft", "energy_above_hull_meV_per_atom": 7, "magnetic_order": "none"}, "notes_on_the_results": {"notes": ["Among the atoms of Ir, Vzz lies along 4 different directions.", "By Löwdin's projections in the DFT code, Ir's d orbitals hold 8.06 electrons, and dxy + dx²−y² − (dxz + dyz)/2 − dz² is −0.16, with z along the axis of Vzz. These counts move charge from anions to cations, so they compare only between sites with like neighbours, and to about 0.03 electron. A positive imbalance makes Vzz more positive, but uneven p orbitals, which aren't counted, often outweigh it.", "The gradient at Ir is less sure than the known error says.", "The remaining notes are on the crystal's structure and ground state.", "Learned potentials relaxed some other structures of this formula and put them higher, and DFT didn't calculate them, so one may still be lower.", "Without spin–orbit coupling, a narrow gap in r²SCAN of a compound of Sb, Te, Hg or Tl can be too wide as well as too narrow."]}, "run_times": {"this_property": ["r²SCAN single point with electric field gradients (12 atoms, 250 k-points): 16 s on 4 vCPUs (Intel Xeon).", "r²SCAN single point (12 atoms, 250 k-points): 20 s on 4 vCPUs (AMD EPYC).", "Together these used 2.4 vCPU-minutes."]}}